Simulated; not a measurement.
{"formula": "NaLi2MnH6", "space_group": "R3", "property": "band gap", "method": {"name": "HSE06, without phonons or spin–orbit coupling", "program": "dft", "known_error": "In our tests on 44 magnetic insulators of 3d metals, HSE06 missed the measured gap, mostly an edge of absorption, by 0.7 eV on average, and was usually too wide."}, "notes": ["The least direct gap is taken within one spin.", "HSE06's band edges were sought on its k-mesh, at points where the ground state's bands lie at or near their edges, and where its own levels pointed to a narrower gap. So a place that symmetry doesn't fix is usually taken from those bands, and is only rough.", "Excitations within a partly filled d shell can absorb light far below this gap.", "Coordinates of k are in the reciprocal axes of the conventional cell.", "The remaining notes are on the crystal's structure and ground state.", "r²SCAN can choose the wrong magnetic order, or give one to a crystal that really has none."], "caution": "The crystal's structure or ground state is in some doubt; see the notes after the results.", "values": {"band_gap_eV": 2.58, "gap_type": "between opposite spins", "valence_top_at": "zone-boundary point k = (0.5, 0, 0.5)", "conduction_bottom_at": "zone-boundary point k = (0, 0.5, 1)", "least_direct_gap_eV": 2.77, "least_direct_gap_at": "near k = (0, 0.36, 1.18)"}, "structure": {"cell": {"a": 4.88, "c": 13.113}, "sites": [["Na", "3a", 0, 0, 0], ["Li", "3a", 0, 0, 0.2244], ["Li", "3a", 0, 0, 0.7559], ["Mn", "3a", 0, 0, 0.5462], ["H", "9b", 0.0421, 0.3724, 0.1477], ["H", "9b", 0.1195, 0.7313, 0.2932]], "relaxed_in": "r²SCAN", "starting_structure": "a calculated one from the Alexandria database"}, "ground_state": {"method": "r²SCAN", "program": "dft", "energy_above_hull_meV_per_atom": 44, "band_gap_eV": 0.69, "magnetic_order": "ferromagnetic", "kind_of_order_is_decided_in_this_method": false}, "notes_on_the_results": {"notes": ["The valence top is in the minority spin, and the conduction bottom in the other.", "The remaining notes are on the crystal's structure and ground state.", "A distortion to a lower symmetry strains the crystal by up to 1.6% and shifts atoms by up to 0.07 Å, which is averaged out in the structure that is given."]}, "run_times": {"this_property": ["HSE06 single point with band energies (10 atoms, 100 k-points, bands at 9 k-points, spin-polarised): 44 s on 16 vCPUs (Intel Xeon)."]}}